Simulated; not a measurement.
{"formula": "KZrSnF7", "space_group": "Pmna", "property": "Mössbauer parameters", "of": {"nucleus": "119Sn"}, "method": {"name": "r²SCAN", "program": "dft", "known_error": "In our tests its isomer shifts missed 27 measured ones by 0.12 mm/s on average, and its splittings were typically a quarter off, and too large for tin(II)."}, "notes": ["The parameters are for atoms at rest. Velocities are for the γ ray of 23.87 keV. The splitting has the sign of eQVzz, for the excited level's tabulated quadrupole moment Q of −132 mb (Stone, IAEA, INDC(NDS)-0833, 2021).", "The isomer shift is against CaSnO₃ or SnO₂, from the density at the nucleus by a straight line that is fitted to the measured shifts of 27 sites. How well it ranks similar crystals hasn't been tested.", "Spin–orbit coupling is left out, which can move the gradients at and beside Sn. In our tests it moved some heavy elements' by next to nothing, and Bi's in Bi₂Se₃ by over half.", "The remaining notes are on the crystal's structure and ground state.", "The gap of a halide in r²SCAN is typically 25 to 35% too narrow, by our tests."], "values": {"sites": {"Sn": {"isomer_shift_mm_per_s": 3.61, "quadrupole_splitting_mm_per_s": 1.68, "Vzz_1e21_V_per_m2": -20.1, "asymmetry": 0.18, "Vzz_axis": "towards a neighbouring F"}}}, "structure": {"cell": {"a": 8.356, "b": 5.949, "c": 12.428}, "sites": [["K", "4g", 0.25, 0.2875, 0.25], ["Zr", "4h", 0, 0.2493, 0.5851], ["Sn", "4h", 0, 0.2601, 0.9078], ["F", "4e", 0.3559, 0, 0], ["F", "4h", 0, -0.0019, 0.6933], ["F", "4h", 0, 0.3729, 0.4275], ["F", "4h", 0, 0.3828, 0.0836], ["F", "4h", 0, 0.403, 0.7413], ["F", "8i", 0.2343, 0.346, 0.6087]], "relaxed_in": "r²SCAN", "starting_structure": "a measured one from the Crystallography Open Database"}, "ground_state": {"method": "r²SCAN", "program": "dft", "energy_above_hull_meV_per_atom": 0, "magnetic_order": "none"}, "notes_on_the_results": {"notes": ["By Löwdin's projections, Sn's valence shell holds 1.75 s and 1.12 p electrons, of which the p orbital along the axis of Vzz holds 0.51 electrons, and the two across it 0.30 each on average. These counts move charge from anions to cations, so they compare only between sites with like neighbours, and to about 0.03 electron. In our tests such counts followed large changes of a gradient, but not always those of about 10%. In a few test crystals an s electron was worth about +3.6 mm/s of shift, and a p electron −0.4."]}, "run_times": {"this_property": ["r²SCAN single point with electric field gradients (40 atoms, 105 k-points): 26 s on 16 vCPUs (AMD EPYC).", "r²SCAN single point (40 atoms, 105 k-points): 31 s on 16 vCPUs (AMD EPYC).", "Together these used 15 vCPU-minutes."]}}